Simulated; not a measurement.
{"property": "charge levels of a point defect", "host": "hexagonal La₂O₃", "formula": "La2O3", "space_group": "P-3m1", "defect": "Ge on a site of La", "symbol": "Ge_La", "method": "The defects' values and the gaps are calculated by DFT, and not measured. The main ones are the hybrid HSE06's, with PBE0's and r²SCAN's beside them where those were obtained. The program is the DFT code, a plane-wave PAW code, at 420 eV, with one mean-value k-point in each supercell. In every functional the cell is held at r²SCAN's lattice, and the host's sites and the distances between them are r²SCAN's. At each charge r²SCAN relaxed many starts in the small cell (sites, bonds made or broken, spins and random moves), and the best of those in the main cell. HSE06 then relaxed the best few at the charges that might be stable, with further starts where a carrier might settle on one atom. PBE0, whose gap is wider, relaxed HSE06's lowest states again. Charged cells have Kumagai and Oba's correction (Phys. Rev. B 89, 195205), by our own code, with the static permittivity. Band edges are the perfect crystal's in the same functional, a hybrid's from a coarse mesh plus r²SCAN's change to a fine one, and they aren't shifted to the measured gap. As a check of the size, r²SCAN's lowest structures were relaxed again in the large cell. There is no spin–orbit coupling, dispersion term or vibrational energy. Each run's spin is collinear and fixed. Open shells with no net spin were tried only on dangling bonds in a covalent crystal, or where some moments had turned over by themselves. Holes on separate anions were mostly tried only with parallel spins, so their net spin is undecided.", "known_error": "Against 60 measured levels of pairs, most of them in Si and none a deep one in an oxide, this method's HSE06 missed by 0.09 eV on average and by at most 0.42, so close levels or spins may be in the wrong order, and 14 of the 60 came out metastable or at or beyond a band's edge. Against 18 measured binding energies HSE06 missed by 0.21 eV on average and by at most 0.74, nearly always binding too strongly. Other functionals' values weren't checked against measurements. Levels in wide-gap oxides and nitrides are probably less sure, since they move with the share of exact exchange. The large cell moved about 95% of r²SCAN's levels and bindings by 0.09 eV or less, though it tends to move a layered host's further. Searching 61 defects again, with three times the random moves, found a lower state in HSE06 for 5 of them, by 0.2 to 0.5 eV, and at 7 of 183 stable charges.", "definitions": "Each charge has the lowest sites, shape and spin that were found for it, so a level may join states on unlike sites. Levels are thermodynamic. Stable charges, structures and unlabelled values are HSE06's. A level at or just beyond an edge is of a localised state, and may lie inside the real gap, above all where HSE06's is too narrow. Another functional's values are for the same charges, from its own valence band, and may lie outside its own gap. They're left out where no such state was obtained in it, or its lowest isn't counted. A state isn't counted if a carrier has over 30% of its weight spread on the far half of the atoms, so shallow, hydrogen-like levels are missing, and such a donor or acceptor shows as charged across the gap. Nor is one in which the host breaks down at an extreme charge, by joining its anions with more holes than the parts bring or by further atoms leaving their sites, though most that have a milder charge's shape do count, as do most pairs with v_O at +2. Such states weren't searched in full. A state's energy is its cell's less the perfect cell's, with its electrons exchanged at the valence band's top and no reservoir for its atoms. Its nearest atoms are in Å from its middle. An atom's moment is the spin in its share of the cell, which can be a neighbour's dangling bond's. A small v is a vacancy.", "notes_with_values_in_HSE06_unless_they_name_another_method": ["Some of these results are doubtful; see the notes after them."], "band_gap_eV": {"HSE06": 5.31, "PBE0": 6.05, "r2SCAN": 4.23}, "stable_charges_in_HSE06": [1, -1, -3], "charge_transition_levels": [{"transition": "(+1/-1)", "above_valence_band_eV": {"HSE06": 3.39, "PBE0": 3.78, "r2SCAN": 2.64, "r2SCAN_in_the_large_cell": 2.64}, "below_conduction_band_in_HSE06_eV": 1.92}, {"transition": "(-1/-3)", "above_valence_band_eV": {"HSE06": 4.49, "PBE0": 4.89, "r2SCAN": 3.8, "r2SCAN_in_the_large_cell": 3.84}, "below_conduction_band_in_HSE06_eV": 0.81}], "levels_of_metastable_charges_between": [{"transition": "(+1/0)", "above_valence_band_eV": {"HSE06": 4.03, "r2SCAN": 3.18}, "below_conduction_band_in_HSE06_eV": 1.27}, {"transition": "(0/-1)", "above_valence_band_eV": {"HSE06": 2.75, "r2SCAN": 2.09}, "below_conduction_band_in_HSE06_eV": 2.56}, {"transition": "(-1/-2)", "above_valence_band_eV": {"HSE06": 4.8, "PBE0": 5.19, "r2SCAN": 4.14, "r2SCAN_in_the_large_cell": 4.2}, "below_conduction_band_in_HSE06_eV": 0.51}, {"transition": "(-2/-3)", "above_valence_band_eV": {"HSE06": 4.19, "PBE0": 4.59, "r2SCAN": 3.47, "r2SCAN_in_the_large_cell": 3.47}, "below_conduction_band_in_HSE06_eV": 1.11}], "states": [{"method": "HSE06", "charge": 1, "stable_for_fermi_levels_eV": [0.0, 3.39], "net_spin_μB": 0, "structure": "One Ge lies 0.81 Å from a 7-fold site of La, with 4 O at 1.76 to 1.81 Å.", "energy_eV": {"HSE06": 1960.967}, "of_which_Kumagai_Oba_correction_eV": -0.092, "nearest_atoms": ["Ge 0.00 0.00 0.00", "O 0.00 1.74 -0.28", "O 1.51 -0.88 -0.27", "O -1.51 -0.87 -0.27", "O 0.00 0.00 1.80", "La -2.02 -1.16 2.46", "La 2.02 -1.16 2.46", "La 0.00 2.33 2.48", "O 0.00 -2.67 -2.38", "O -2.31 1.32 -2.41", "O 2.31 1.32 -2.41"]}, {"method": "HSE06", "charge": 0, "stable_for_fermi_levels_eV": null, "net_spin_μB": 1, "structure": "One Ge lies 0.56 Å from a 7-fold site of La, with 4 O at 1.89 to 1.93 Å. Its largest moments, in μB, are 0.43 on Ge, 0.14 on O, 0.14 on O and 0.14 on O.", "energy_eV": {"HSE06": 1964.998}, "of_which_Kumagai_Oba_correction_eV": 0}, {"method": "HSE06", "charge": -1, "stable_for_fermi_levels_eV": [3.39, 4.49], "net_spin_μB": 0, "structure": "One Ge lies 0.73 Å from a 7-fold site of La, with 3 O at 1.90 to 2.05 Å. Of the host's other atoms, these have drawn together: O–La from 3.67 to 2.62 Å.", "energy_eV": {"HSE06": 1967.748}, "of_which_Kumagai_Oba_correction_eV": 0.164, "nearest_atoms": ["Ge 0.00 0.00 0.00", "O 1.55 -0.46 1.01", "O -1.55 -0.46 1.01", "O 0.00 -1.76 -1.03", "O 0.00 3.06 1.07", "O -2.33 1.92 -1.29", "O 2.33 1.92 -1.29", "La -2.02 -0.44 -2.71", "O 0.00 0.61 -3.35", "La 2.02 -0.44 -2.71", "La -1.94 -2.82 0.34", "La 1.94 -2.82 0.34", "O 0.00 0.68 3.74"], "next_state_found": {"method": "HSE06", "higher_by_eV": {"HSE06": 0.11}, "net_spin_μB": 0, "structure": "One Ge lies 0.41 Å from a 7-fold site of La, with 3 O at 1.93 to 2.04 Å."}}, {"method": "HSE06", "charge": -2, "stable_for_fermi_levels_eV": null, "net_spin_μB": 1, "structure": "One Ge lies 0.89 Å from a 7-fold site of La, with 2 O at 1.93 to 1.98 Å and 1 La at 3.24 Å. Of the host's other atoms, these have drawn together: O–La from 3.67 to 2.60 Å. Its largest moments, in μB, are 0.49 on Ge.", "energy_eV": {"HSE06": 1972.544}, "of_which_Kumagai_Oba_correction_eV": 0.397}, {"method": "HSE06", "charge": -3, "stable_for_fermi_levels_eV": [4.49, 5.31], "net_spin_μB": 0, "structure": "One Ge lies between the sites, with 2 O at 1.99 to 2.07 Å and 2 La at 3.13 to 3.23 Å. A 7-fold site of La is empty, 1.05 Å from the Ge. Of the host's other atoms, these have drawn together: O–La from 3.67 to 2.58 Å.", "energy_eV": {"HSE06": 1976.735}, "of_which_Kumagai_Oba_correction_eV": 0.779, "nearest_atoms": ["Ge 0.07 -0.52 0.04", "O 2.04 -0.71 0.29", "O -0.03 -2.00 -1.41", "O -0.07 2.93 0.76", "O -2.51 -0.88 0.59", "O 2.20 1.87 -1.68", "O -2.36 1.85 -1.68", "La 1.86 -3.08 -0.02", "La -1.97 -3.03 0.02", "La 1.83 -0.74 2.90", "O -0.08 0.53 3.35", "La 1.92 -0.58 -2.94", "La -2.02 -0.74 2.86", "O -0.07 0.47 -3.63", "La -2.08 -0.58 -2.96", "La -0.07 2.75 -2.99", "O -0.05 -4.25 0.65"], "next_state_found": {"method": "HSE06", "higher_by_eV": {"HSE06": 0.34}, "net_spin_μB": 0, "structure": "One Ge lies 0.99 Å from a 7-fold site of La, with 2 O at 2.00 to 2.06 Å and 3 La at 3.17 to 3.24 Å."}}, {"method": "HSE06", "charge": -4, "stable_for_fermi_levels_eV": null, "net_spin_μB": 1, "structure": "One Ge lies on a 7-fold site of La, with 3 O at 1.93 Å. Of the host's other atoms, these have drawn together: O–La from 3.67 to 2.59 Å. Its largest moments, in μB, are 0.12 on La and 0.12 on La.", "energy_eV": {"HSE06": 1982.878}, "of_which_Kumagai_Oba_correction_eV": 1.125}], "search": {"charges_tried": [-5, -4, -3, -2, -1, 0, 1], "r2SCAN_relaxations_in_the_small_cell": 405, "r2SCAN_relaxations_in_the_main_cell": 49, "HSE06_relaxations": 22}, "host_crystal": {"lattice": "relaxed in r²SCAN", "primitive_cell_Å": ["3.9357 0.0000 0.0000", "-1.9679 3.4085 0.0000", "0.0000 0.0000 6.1240"], "atoms_Å": ["La 0.0000 2.2723 1.5072", "La 1.9679 1.1362 4.6168", "O 0.0000 0.0000 0.0000", "O 0.0000 2.2723 3.9570", "O 1.9679 1.1362 2.1670"], "static_permittivity_in_r2SCAN_xx_yy_zz": [25.8, 25.8, 26.6], "supercells": {"small": {"atoms": 70, "nearest_image_Å": 10.4}, "main": {"atoms": 120, "nearest_image_Å": 13.6, "matrix": [[2, 4, 0], [2, -2, 0], [-1, -2, -2]], "k_point": [0.397, -0.188, -0.208]}, "large": {"atoms": 240, "nearest_image_Å": 17}}}, "notes_on_the_results": {"notes_with_values_in_HSE06_unless_they_name_another_method": ["Ge_La(-5) has a state in which atoms of the host have left their sites, which isn't counted, whether the host or a guest holds the further electrons. It would lie under the more positive charges for a Fermi level above 4.60 eV.", "Ge_La(-4) has a state in which atoms of the host have left their sites, which isn't counted, whether the host or a guest holds the further electrons. It would lie under the more positive charges for a Fermi level above 4.56 eV.", "In HSE06 the host traps a hole by itself, 0.28 eV from the band's edge, so a further one that a defect holds no more than 0.05 eV deeper isn't counted."]}, "run_times": ["search of many r²SCAN relaxations, four at a time, in the small cell, 7 runs (70 atoms): 1,307 to 2,927 s each on 16 vCPUs (AMD EPYC).", "r²SCAN relaxation, in the main cell, 50 runs: 55 to 638 s each on 8 vCPUs (AMD EPYC).", "HSE06 band edges, in the primitive cell (5 atoms): 10 s on 32 vCPUs (AMD EPYC).", "r²SCAN band edges, in the primitive cell, 2 runs (5 atoms): 4 to 11 s each on 32 vCPUs (AMD EPYC).", "HSE06 relaxation, in the main cell, 23 runs: 6 to 15 s each on one H100.", "r²SCAN relaxation, in the large cell, 5 runs: 5 to 12 s each on one H100.", "PBE0 relaxation, in the main cell, 5 runs: 5 to 8 s each on one H100.", "PBE0 band edges, in the primitive cell (5 atoms): 8 s on 32 vCPUs (AMD EPYC)."]}